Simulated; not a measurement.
{"formula": "Ba5Ti4TaO15", "space_group": "Cmmm", "property": "Bader charges", "method": {"name": "r²SCAN+U (U = 1.4 eV on Ti), with Bader's analysis of the density", "program": "our DFT code", "known_error": "In our tests on over 100 crystals, our DFT code's and VASP's mean charges of an element differed by 0.01 e in the median, and by about 0.3 e at most, in perchlorates, where our DFT code's match a calculation with all the electrons."}, "notes": ["Sites are numbered by element in the order of the structure's list, and are given only where an element's atoms differ by 0.05 e or more.", "A Bader charge is not an oxidation state: in a salt it's usually smaller, and in an alloy it also counts how the atoms share the space.", "Our own script averages the atoms' charges, and gives any maximum of the density on a bond between two like atoms of a non-metal or metalloid to those atoms.", "Electrons between the atoms, as in an electride, count as an atom's unless the density has a maximum there.", "The values leave out spin–orbit coupling.", "The remaining notes are on the crystal's structure and ground state.", "r²SCAN+U can choose the wrong magnetic order, or give one to a crystal that really has none."], "caution": "The crystal's structure or ground state is in some doubt; see the notes after the results.", "structure": {"cell": {"a": 5.705, "b": 28.545, "c": 4.016}, "sites": [["Ba", "2a", 0, 0, 0], ["Ba", "4i", 0, 0.2007, 0], ["Ba", "4i", 0, 0.3969, 0], ["Ti", "4j", 0, 0.1037, 0.5], ["Ti", "4j", 0, 0.2981, 0.5], ["Ta", "2c", 0.5, 0, 0.5], ["O", "2b", 0.5, 0, 0], ["O", "4f", 0.25, 0.25, 0.5], ["O", "4i", 0, 0.0994, 0], ["O", "4i", 0, 0.2999, 0], ["O", "8q", 0.2463, 0.4509, 0.5], ["O", "8q", 0.246, 0.1492, 0.5]], "relaxed_in": "r²SCAN+U (U = 1.4 eV on Ti)", "starting_structure": "a guess, made by putting other elements into another crystal's structure, and relaxing or resizing it with learned potentials"}, "values": {"mean_charges_e": {"Ba": 1.57, "Ti": 2.29, "Ta": 2.95, "O": -1.33}, "charges_of_unlike_sites_e": {"Ti1": 2.32, "Ti2": 2.26}, "mean_basin_volumes_Å3": {"Ba": 20.5, "Ti": 7.2, "Ta": 8.8, "O": 12.4}}, "ground_state": {"method": "r²SCAN+U", "program": "our DFT code", "energy_above_hull_meV_per_atom": 3, "magnetic_order": "ferromagnetic", "kind_of_order_is_decided_in_this_method": false}, "notes_on_the_results": {"notes": ["The remaining notes are on the crystal's structure and ground state.", "The magnetic order is undecided, since the lowest states are too close to rank with confidence.", "The ground state's Fermi level lies about 0.6 eV above a gap of about 2.3 eV, with 1 electron between them for every 25 atoms.", "The crystal comes out as a metal with its U, which suits insulators: a U favours moments, and an order of charges or orbitals that would open a gap can be missed."]}, "run_times": {"this_property": ["Our DFT code, r²SCAN+U single point with Bader charges (25 atoms, 320 k-points, spin-polarised): 97 s on 16 vCPUs (AMD EPYC)."]}}